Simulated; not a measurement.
{"what": "Modifying a surface, as before an etch: added HCl, on hydroxylated anatase TiO₂(001), with 4.7 terminal OH per nm²", "coverage": "8 HCl molecules in the cell, which is 6.2 per nm², or 8/9 for each (1×1) cell of the unreconstructed face", "series": "The coverage changes, through 1, 2, 4, 6 and 8 in the cell.", "method": "Plane-wave PAW DFT in our DFT code, with a smooth cutoff centred on 570 eV, a Γ-centred 2×2 mesh, a dipole correction, and Gaussian smearing of 0.02 eV, extrapolated to zero. Slabs and gases were relaxed in r²SCAN+rVV10. RPBE, rev-vdW-DF2 and HSE06 are single points on the r²SCAN+rVV10 structures and lattice, and of those only rev-vdW-DF2 has dispersion. The cell keeps the untreated lattice, so a modified layer can be strained. Energies have no zero-point, thermal or spin–orbit terms, and none is a barrier. Each slab's energy had a search for lower electronic states, spin-polarised ones included (a lighter one in HSE06). Each gas is the lowest of a few shapes, in each functional's own lowest spin, which needn't be the measured ground state.", "starting_surface": "Ti₃₆H₁₂O₇₈, over 128.3 Å². The slab was cut from the bulk crystal, with 4 trilayers, of which the lowest 2 are held. Split water has opened every third row of its Ti–O–Ti bridges, at places that were sought with the learned potential PET-MAD and ranked in r²SCAN+rVV10. Its back has the same ending, which is held too. The spacing of the opened rows is this cell's, and the slab leaves out the real clean face's reconstruction. One OH in six gives no hydrogen bond.", "search": "Basin hopping with short anneals, on the learned potentials PET-MAD-XS and PET-MAD-S (1.6), which have no spin, tried 11,607 structures, with the added atoms on the surface, in its bonds and beneath it. The lowest structures with other added elements were also tried here, first on a learned potential. The surface's own atoms could move, but none was added or lost. A structure didn't count if a molecule had come off (but for a hydride that hydrogen bonds hold), if two like added atoms had bonded, if one lay among the held atoms, or if it stood over 6 Å above the starting top. DFT calculated 16 of them and relaxed 9, with PET-MAD-S choosing the optimiser's steps. The lowest in this cell needn't be the real surface's form, nor one that it can reach.", "known_errors": "This surface's values haven't been checked against measurements. On elemental metals, r²SCAN+rVV10 overbound 14 measured adatoms by a mean 12% of their bonds (0.41 eV), and RPBE erred by 5%. Against nine measured enthalpies of reactions among main-group gases, the bare electronic energies were off by a mean 2% (0.16 eV) in r²SCAN+rVV10, 8% in RPBE, 5% in rev-vdW-DF2 and 2% in HSE06. Against four of tungsten's fluorides, which also lack spin–orbit coupling, r²SCAN+rVV10 overbound by a mean 7% (0.9 eV). Removal energies haven't been checked against measurements, and aren't etch rates. They can jump by several eV between coverages, with how well the hole heals. Of about 1,600 whose remaining atoms another calculation also reached, a fifth were over 10% lower with the rest in its lowest known form. RPBE's removal energies can be far below the others'. In one test each on Si, TiN and HfO₂, relaxing the slabs in RPBE at its own volume raised them by 1, 5 and 19% (up to 0.65 eV), which closed under a fifth of that difference. A second search, twice as hard and from another seed, ended over 0.05 eV a cell above or below the first in 3 of 78 plain overlayers, and in 33 of 76 rebuilt layers. Those 33 differed by a median 3% of the mean reaction energy (0.04 eV), and four by over 10%. On the same structures and one k-point, VASP differed from our DFT code by a mean 0.7% in both 173 reaction energies (0.01 eV) and 100 removal energies (0.03 eV).", "lowest_structure_in_r²SCAN+rVV10": "The added atoms lie on the surface, and break none of its back bonds. Still whole: 1 of the 8 HCl. Formed, and still on the surface: 3 H₂O (3 bonded to an atom of the surface) and 1 H₃O⁺.", "reaction_energies_eV (negative is downhill)": [{"reaction": "HCl(g) → HCl(surface, split or whole)", "mean_from_the_starting_surface": {"r²SCAN+rVV10": -0.92, "RPBE": -0.17, "rev-vdW-DF2": -0.75, "HSE06": -0.58}, "methods_on_its_sign": "they agree", "mean_from_6_to_8_in_the_cell": {"r²SCAN+rVV10": -0.41, "RPBE": 0.09, "rev-vdW-DF2": -0.35, "HSE06": -0.16}}], "taking_off_an_atom": {"about": "The energy to take one atom of the surface into the gas, alone or with ligands from within 5 Å. PET-MAD-S ranked up to 12 unlike atoms that have enough within that reach, mostly with only their own and the nearest others, and DFT relaxed what the easiest of those left behind. That had no further search, so each value is an upper bound on its reaction's energy in this cell. A lone atom was taken from a modified site. Bonds and moves are net changes, since a like atom can drop into the hole. Only these products were tried.", "from_this_surface": [{"leaves_as": "TiCl₄(g)", "its_unpaired_electrons_in_r²SCAN+rVV10": 0, "energy_eV": {"r²SCAN+rVV10": 2.84, "RPBE": 0.07, "rev-vdW-DF2": 2.25, "HSE06": 1.64}, "methods_on_the_sign": "they agree", "bonds_cut": {"Ti–O": 5, "Ti–Cl": 3, "Cl–H": 1}, "net_bonds_gained_by_the_rest": {"O–H": 1}, "its_ligands": "It had 1 of its 4 ligands, and took 3 from other atoms.", "atoms_tried": 8, "largest_move_of_the_rest_Å": 4.84}, {"leaves_as": "H₂O(g)", "its_unpaired_electrons_in_r²SCAN+rVV10": 0, "energy_eV": {"r²SCAN+rVV10": 0.83, "RPBE": -0.04, "rev-vdW-DF2": 0.63, "HSE06": 0.49}, "methods_on_the_sign": "they disagree, though the two with dispersion agree", "bonds_cut": {"Ti–O": 1}, "its_ligands": "It had 2 of its 2 ligands already.", "atoms_tried": 12, "largest_move_of_the_rest_Å": 0.39}]}, "the_modified_layer": {"about": "All in r²SCAN+rVV10, as means over each group. For the surface's own atoms, two numbers are the values before and after the modification. Bonds are judged by distance. A back bond joins two of the starting surface's atoms, other than H and terminal groups, and counts as broken once it's 25% longer or another atom has gone into it. ICOHP (more negative for a stronger covalent bond, and not a bond energy) and the bond order ICOBI come from our DFT code's own, still provisional projection, and compare only between bonds of the same elements. Bader's charges are left out where their basins are in doubt. Löwdin's depend on the projection, and show only trends.", "added_atoms": [{"atoms": "6 Cl, bonded to 1 Ti", "height_over_those_Å": 2.47, "Bader_charge_e": -0.67, "Löwdin_charge_e": -0.44, "Cl–Ti": {"length_Å": 2.493, "range_Å": [2.34, 2.69], "ICOHP_eV": -2.74, "ICOBI": 0.5}}, {"atoms": "1 Cl, bonded to 1 H", "height_over_those_Å": 0.62, "Bader_charge_e": -0.39, "Löwdin_charge_e": -0.2, "Cl–H": {"length_Å": 1.315, "ICOHP_eV": -7.36, "ICOBI": 0.82}}, {"atoms": "1 Cl, bonded to 2 Ti", "height_over_those_Å": 1.26, "Bader_charge_e": -0.65, "Löwdin_charge_e": -0.37, "Cl–Ti": {"length_Å": 2.449, "ICOHP_eV": -2.69, "ICOBI": 0.42}}, {"atoms": "7 H, bonded to 1 O", "height_over_those_Å": 0.25, "Bader_charge_e": 0.63, "Löwdin_charge_e": 0.4, "H–O": {"length_Å": 0.988, "range_Å": [0.97, 1.03], "ICOHP_eV": -8.73, "ICOBI": 0.7}}, {"atoms": "1 H, bonded to 1 Cl", "height_over_those_Å": -0.62, "Bader_charge_e": 0.36, "Löwdin_charge_e": 0.25, "H–Cl": {"length_Å": 1.315, "ICOHP_eV": -7.36, "ICOBI": 0.82}}], "lowest_and_highest_added_atom_over_the_starting_top_Å": [-1.13, 2.03], "mean_distance_to_the_nearest_like_added_atom_Å": {"H": 3.04, "Cl": 3.61}, "the_surface's_atoms": [{"atoms": "5 O, bonded to 1 H of the added atoms", "rise_Å": 0.22, "Bader_charge_e": [-1.13, -1.23], "change_of_Löwdin_charge_e": -0.03, "back_bonds_an_atom": {"before": 0.8, "kept": 0.8}, "kept_back_bonds": {"to": "Ti", "length_Å": [1.809, 2.009], "ICOHP_eV": [-6.2, -3.69], "ICOBI": [0.983, 0.53]}}, {"atoms": "1 lifted O, bonded to 2 H of the added atoms", "rise_Å": 1.91, "Bader_charge_e": [-1.17, -1.21], "change_of_Löwdin_charge_e": 0.19}, {"atoms": "8 Ti, bonded to 1 Cl of the added atoms", "rise_Å": -0.02, "Bader_charge_e": [2.31, 2.33], "change_of_Löwdin_charge_e": -0.04, "back_bonds_an_atom": {"before": 4.4, "kept": 4.4}, "kept_back_bonds": {"to": "O", "length_Å": [1.911, 1.921], "ICOHP_eV": [-4.7, -4.57], "ICOBI": [0.706, 0.684]}}], "broken_back_bonds_in_the_cell": 0, "held_by_hydrogen_bonds_alone": {"H₃O⁺": 1, "HCl": 1}}, "levels_eV": {"about": "The edges are the highest filled and lowest empty levels on the mesh, from the vacuum over the top face. The whole slab's are often states of its untreated back. They are a thin slab's, which may be surface states, and aren't the bulk's ionisation energy or electron affinity.", "edges": {"r²SCAN+rVV10": {"before": {"whole_slab": [-7.97, -5.15]}, "after": {"whole_slab": [-7.69, -5.39]}}, "HSE06": {"before": {"whole_slab": [-8.77, -4.8]}, "after": {"whole_slab": [-8.28, -4.99]}}}, "rise_of_the_vacuum_level_over_the_held_atoms'_potential": {"r²SCAN+rVV10": 0.2, "RPBE": 0.27, "rev-vdW-DF2": 0.19, "HSE06": 0.13}}, "other_structures": {"others_that_r²SCAN+rVV10_relaxed_to_within_0.01_to_0.2_eV_a_cell": 4}, "structure": {"about": "Relaxed in r²SCAN+rVV10, in Cartesian Å, and without its 90 deepest atoms.", "cell": [[11.325, 0.0, 0.0], [0.0, 11.325, 0.0], [0.0, 0.0, 31.0]], "added": ["Cl 9.18 4.50 15.82", "H 10.29 4.85 15.20", "H 2.95 0.75 14.66", "H 2.50 10.53 14.56", "Cl 0.50 5.62 14.01", "Cl 4.35 1.83 13.99", "Cl 11.31 1.75 13.90", "Cl 3.74 9.10 13.85", "Cl 11.31 9.49 13.82", "Cl 7.63 9.38 13.78", "H 7.96 7.24 13.77", "H 3.62 6.84 13.74", "H 8.26 0.25 13.68", "H 0.08 7.48 12.81", "Cl 7.35 3.72 12.74", "H 4.41 11.30 12.66"], "others": ["O 2.23 0.09 14.95", "H 1.36 0.39 14.55", "H 8.19 5.73 14.26", "H 8.90 1.66 13.94", "H 2.63 5.64 13.81", "O 7.90 6.29 13.52", "O 8.16 1.20 13.51", "O 3.53 5.90 13.50", "H 4.13 3.71 12.88", "H 0.26 3.77 12.84", "O 3.76 3.75 11.98", "O 0.03 3.75 11.89", "O 3.85 11.31 11.86", "O 11.29 7.45 11.84", "O 11.29 11.31 11.54", "O 7.42 11.27 11.51", "Ti 7.55 5.83 11.48", "Ti 11.29 9.52 11.48", "Ti 7.57 1.65 11.47", "O 3.81 7.48 11.46", "O 7.47 7.54 11.44", "Ti 11.31 1.76 11.44", "Ti 7.53 9.40 11.43", "Ti 3.78 1.87 11.41", "Ti 3.74 9.28 11.39", "Ti 3.78 5.71 11.38", "Ti 11.31 5.61 11.37", "O 5.67 5.54 11.07", "O 1.91 1.85 11.07", "O 1.87 9.43 11.07", "O 9.42 5.53 11.07", "O 9.42 9.41 11.05", "O 9.43 1.94 11.04", "O 5.68 1.93 11.03", "O 5.63 9.42 11.03", "O 1.89 5.57 11.02"]}, "run_times": ["r²SCAN+rVV10 relaxation of the starting surface in our DFT code, with other functionals' single points (126 atoms): 705 s on 16 vCPUs (AMD EPYC).", "r²SCAN+rVV10 relaxations of a gas in our DFT code, with other functionals' single points, 3 runs (2 to 5 atoms): 163 to 800 s each on 8 vCPUs (AMD EPYC).", "r²SCAN+rVV10 relaxations with the treatment undone, in our DFT code (126 atoms): 147 s on 16 vCPUs (AMD EPYC).", "HSE06 single points in our DFT code, from r²SCAN+rVV10's states (126 atoms): 58 s on one H100.", "basin hopping on the learned potentials PET-MAD-XS and PET-MAD-S (1.6), 2 runs (142 atoms): 5,287 to 5,527 s each on 16 vCPUs (AMD EPYC).", "r²SCAN+rVV10 relaxations of a coverage's candidates in our DFT code, with other functionals' single points (142 atoms): 2,270 s on 16 vCPUs (AMD EPYC).", "relaxations with a learned potential, and not DFT (142 atoms): 4 s on one shared H100.", "r²SCAN+rVV10 relaxations of the surfaces that products leave behind, in our DFT code, with other functionals' single points (139 atoms): 1,846 s on 16 vCPUs (AMD EPYC).", "HSE06 single points in our DFT code, from r²SCAN+rVV10's states (142 atoms): 117 s on one H200."]}